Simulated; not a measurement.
{"formula": "SrZnAsF", "space_group": "P4/nmm", "property": "Seebeck coefficient against doping and temperature", "of": {"carriers": "electrons"}, "method": {"name": "Boltzmann equation at a constant relaxation time, on HSE06's bands with spin–orbit coupling, as our own script fitted them to its levels and r²SCAN's", "program": "The DFT code and BoltzTraP2 26.3.1", "known_error": "In our tests on 16 doped crystals with gaps under 1 eV in r²SCAN, it missed 66 measured coefficients by 20 μV/K in the median, and nine in ten by under 70. Our checks add no k-points between the lines that a note describes, so a value can occasionally be off by several times what they show, above all where many bands cross near an edge, as in a supercell."}, "notes": ["Each mass is that of one parabolic band with as many electrons and the same conductivity or Seebeck coefficient.", "While one sign of carrier conducts, the coefficient depends on how the relaxation time changes with energy, and not on its length. The second set of values has scattering in proportion to the density of states, which in doped crystals missed measurements by more, nearly always falling short, and sometimes had the wrong sign.", "Doping only moves the Fermi level in the static crystal's bands, which is crude at 10²¹ per cm³. Phonon drag and polarons are left out, and whether the crystal can be so doped or so heated isn't calculated."], "caution": "Some of these results are doubtful; see the notes after them.", "values": {"net_doping_per_cm3": [1e+18, 1e+19, 1e+20, 1e+21], "seebeck_coefficient_microvolt_per_K": {"300 K": [-370, -185, -55, null], "600 K": [-464, -270, -103, null], "900 K": [-519, -323, -145, null]}, "seebeck_coefficient_with_scattering_by_density_of_states_microvolt_per_K": {"300 K": [-315, -134, -36, null], "600 K": [-408, -216, -67, null], "900 K": [-462, -268, -97, null]}, "seebeck_coefficient_by_axis_microvolt_per_K": {"a": {"300 K": [-371, -186, -56, null], "600 K": [-466, -272, -104, null], "900 K": [-520, -324, -146, null]}, "c": {"300 K": [-348, -159, -19, null], "600 K": [-420, -224, -56, null], "900 K": [-465, -268, -91, null]}}, "conductivity_over_relaxation_time_1e18_per_ohm_m_s": {"300 K": [0.11, 1.1, 9.4, null], "600 K": [0.1, 1.0, 8.9, null], "900 K": [0.094, 0.93, 8.5, null]}, "conductivity_over_relaxation_time_by_axis_1e18_per_ohm_m_s": {"a": {"300 K": [0.16, 1.6, 14, null], "600 K": [0.15, 1.5, 13, null], "900 K": [0.14, 1.4, 12, null]}, "c": {"300 K": [0.013, 0.12, 0.53, null], "600 K": [0.0094, 0.088, 0.48, null], "900 K": [0.0068, 0.065, 0.42, null]}}, "undoped_seebeck_coefficient_microvolt_per_K": {"900 K": -255}, "undoped_seebeck_coefficient_with_scattering_by_density_of_states_microvolt_per_K": {"900 K": -732}, "undoped_seebeck_coefficient_by_axis_microvolt_per_K": {"a": {"900 K": -245}, "c": {"900 K": -837}}, "undoped_conductivity_over_relaxation_time_1e18_per_ohm_m_s": {"900 K": 0.0013}, "undoped_conductivity_over_relaxation_time_by_axis_1e18_per_ohm_m_s": {"a": {"900 K": 0.0019}, "c": {"900 K": 6.4e-05}}, "undoped_carriers_of_each_sign_per_cm3": {"900 K": 9100000000000000.0}, "fermi_level_above_the_conduction_band_bottom_eV": {"300 K": [-0.04, 0.03, 0.18, null], "600 K": [-0.15, -0.02, 0.17, null], "900 K": [-0.28, -0.09, 0.14, null]}, "conductivity_mass_in_electron_masses": {"300 K": [0.25, 0.26, 0.3, null], "600 K": [0.27, 0.28, 0.32, null], "900 K": [0.3, 0.3, 0.33, null]}, "seebeck_mass_in_electron_masses": {"300 K": [0.38, 0.39, 0.4, null], "600 K": [0.4, 0.4, 0.4, null], "900 K": [0.41, 0.41, 0.42, null]}, "highest_power_factor_over_relaxation_time_1e10_W_per_m_K2_s": {"300 K": 4.1, "600 K": 10, "900 K": 23}, "doping_at_that_power_factor_per_cm3": {"300 K": 3e+19, "600 K": 5e+19, "900 K": 6e+20}, "seebeck_coefficient_at_that_power_factor_microvolt_per_K": {"300 K": -122, "600 K": -150, "900 K": -76}, "with_a_coefficient_of_at_least_100_microvolt_per_K": {"highest_power_factor_over_relaxation_time_1e10_W_per_m_K2_s": {"900 K": 18}, "doping_at_that_power_factor_per_cm3": {"900 K": 1e+20}, "seebeck_coefficient_at_that_power_factor_microvolt_per_K": {"900 K": -145}}, "gap_of_these_bands_eV": 1.42}, "structure": {"origin_choice": 2, "cell": {"a": 4.099, "c": 9.124}, "sites": [["Sr", "2c", 0.25, 0.25, 0.3468], ["Zn", "2a", 0.75, 0.25, 0], ["As", "2c", 0.25, 0.25, 0.8318], ["F", "2b", 0.75, 0.25, 0.5]], "relaxed_in": "r²SCAN", "starting_structure": "a calculated one from the Materials Project"}, "ground_state": {"method": "r²SCAN", "program": "dft", "energy_above_hull_meV_per_atom": 0, "magnetic_order": "none"}, "notes_on_the_results": {"notes": ["The bands are r²SCAN's, corrected by a fit to HSE06's own levels at 46 k-points. Near the edges the fit misses a point that is left out of it by about 1 meV, on average.", "The bands have a gap of 1.42 eV, against a gap of 0.98 eV in r²SCAN with spin–orbit coupling.", "Within 0.3 eV of their bottom, the conduction bands have minima at Γ (one valley).", "The sums count the calculated bands' states within 1.2 eV of the band edges, with BoltzTraP2's limit on the Fermi function's argument (fd._FD_XMAX) set to 60. For the second set, our script finds the mean squared velocity at each energy in bins of 0.005 meV, on up to eight randomly shifted k-meshes.", "BoltzTraP2 interpolated the bands from 620 k-points that symmetry leaves distinct, and misses further points near the edges by about 1 meV. The crystal's lattice planes lie up to 9.1 Å apart, so each k-point near a band edge was put on a line of 16 across the zone, at right angles to those planes. As a check, the sums were repeated with lines of half as many, and with a Fourier series that is smoother from one line to the next, each time with other random shifts. That changes the given tables of Seebeck coefficients and conductivities by 1% or less, with a coefficient's size taken as at least 86 μV/K and at most 500.", "The undoped values hang on the gap, and the coefficient above all on the assumption that electrons and holes have the same relaxation time. At 900 K they hold only for a perfect crystal, since a real one's defects can outnumber so few carriers. At 300 and 600 K so few carriers cross the gap that they aren't given.", "A null Seebeck coefficient at one doping is where the Fermi level would lie over 0.5 eV beyond the gap, which wasn't calculated.", "The values without an axis are for grains of all orientations side by side. It can conduct under 5% as well along c as it does at best, so the coefficient there is of little use, and a few carriers of the other sign can set it.", "The highest power factor is sought among the dopings of 10¹⁷ to 10²¹ per cm³ that give the coefficient the carriers' own sign, and leave the Fermi level within 0.5 eV of the gap. At 900 K it is still rising at one of those limits. At 900 K its coefficient is under 100 μV/K in size, so the carriers' own conduction of heat would leave a poor thermoelectric.", "The remaining notes are on the crystal's structure and ground state.", "At its size, the gap in r²SCAN is typically 20 to 40% too narrow, by our tests, and can be under half the real one."]}, "run_times": {"this_property": ["r²SCAN+SOC single point with band energies, 7 runs (8 atoms, 64 k-points): from 12 s (bands at 40 k-points) to 61 s (bands at 114 k-points) on 16 vCPUs, summing to 4.0 min.", "r²SCAN+SOC single point with band energies, 2 runs (8 atoms, 64 k-points): 16 s (bands at 10 k-points) and 19 s (bands at 7 k-points) on 4 vCPUs (AMD EPYC).", "Gaussian-process model of a hybrid's correction to the bands, 3 runs: 1 s each on 4 vCPUs, summing to 3 s.", "HSE06+SOC single point with band energies, 2 runs (8 atoms, 32 k-points, light settings): 62 s (bands at 16 k-points) and 80 s (bands at 20 k-points) on 16 vCPUs (AMD EPYC).", "BoltzTraP2, band interpolation and Boltzmann transport, 3 runs (8 atoms, 6 bands): from 21 s to 32 s (both of those: 620 irreducible k-points) on 4 vCPUs (AMD EPYC), summing to 79 s.", "BoltzTraP2, band interpolation and search for valleys (8 atoms, 6 bands, 284 irreducible k-points): 12 s on 4 vCPUs (AMD EPYC).", "Together these used 1.8 vCPU-hours."]}}